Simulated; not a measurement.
{"series": "Hyperfine couplings: oxygen vacancies in amorphous Ga–Zn oxide (Ga:Zn = 1:2)", "what_changes": "the site", "about": "These values are gathered from the members' own records, and the series may have further members that aren't given here. A pair of members is compared in the methods that have both. The methods disagree on it if two put it in opposite orders, each by more than any stated margin, and it's otherwise too close to tell if one is within that margin. Signs are counted likewise. A percentage is null where the mean size is within the margin. Agreement between methods doesn't show that they're right.", "quantities": [{"quantity": "the standard deviation of the whole ESR pattern at charge +1, in mT", "methods_and_checks": ["Plane-wave PAW DFT in VASP 6.6.1, with the potentials In_d, Ga_d_GW, Zn, O and H, at 450 eV, in a periodic amorphous cell of about 72 metal atoms, made self-consistent at the one k-point (¼, ¼, ¼). Each run begins with a rough one in PBEsol, which in a charged cell gives a BRMIX warning, as it starts from neutral atoms. Every run is a single point at a structure that r²SCAN relaxed in our DFT code, in a cell that a learned potential had quenched. A defect's structure is a minimum from a search about one site. It needn't be the lowest there, nor its charge the stable one. The cell has one defect for about 100 O, and a uniform background cancels any charge. Its O are matched to the perfect film's by the least movement, which also names any vacant site, and a distance from the defect is from the nearest of that site and its H. r²SCAN and LAK are meta-GGAs, and HSE06 is a screened hybrid. A hyperfine coupling, as ESR or ENDOR sees it, is between the cell's one unpaired electron and a nucleus, with the atoms at rest, scalar relativity and no spin–orbit coupling. It has an isotropic (Fermi contact) part and a dipolar one, and its principal values include both. The core's polarisation is included for O, and left out for the metals. The nuclear g-factors are 5.586 for ¹H, −0.758 for ¹⁷O, 1.231 for ¹¹⁵In, 1.344 for ⁶⁹Ga and 0.350 for ⁶⁷Zn, from PySCF's table. An atom's spin is that within its own sphere, so the atoms' spins add up to less than one, and H's small sphere holds only about 37% of a neutral H atom's. The spread is the share of the atoms over which the spin lies, by the participation ratio of their spins' sizes. The pattern's standard deviation is that in field of all the ESR lines together, resolved splittings included, from the couplings of all the cell's In, Ga and H, taken as those isotopes, over all directions, at a g of 2 and in a much greater field. It isn't one line's width, and where one nucleus gives most of it, ESR may see separate lines. In, Ga and Zn count as bonded to O within 2.65, 2.35 and 2.5 Å, and to H within 2.45, 2.2 and 2.25, and H to O within 1.3. Such a form is almost never the stable one, and many sites have none. Of about 2,100, 99% lay over the mean of the two neighbouring charges in HSE06, and a neutral H atom by 1.7 to 3.2 eV. In eight small radicals in r²SCAN, each element's largest principal values were on average within 3% of those of PySCF with all electrons. In another, whose spin lies in a p orbital of O, r²SCAN's isotropic part there was 50% too large, and HSE06's 4%. At a Zn with spin in its d shell, the core's term that is left out can exceed the isotropic coupling. In six defects' cells in r²SCAN, four k-points moved the largest isotropic coupling by at most 3%, though in three the gap closed, so a larger cell, which wasn't tried, might not hold the electron so. LAK's and HSE06's values are at r²SCAN's structure, and would differ at their own. No second code has repeated a film. Against the largest principal values at ten nuclei, of interstitial Zn in ZnSe, H in CaF₂, muonium in MgO and the radicals ZnH, GaO and InO, HSE06's median miss was 5%, with eight within 30%, which passes our bars of 15% and three quarters. r²SCAN's was 5%, and LAK's 6%. But the only Ga and In among them, in GaO and InO, were 46 and 68% too small in HSE06, 30 and 44% in r²SCAN, and 10 and 12% in LAK. We found no measured coupling of a vacancy, or in a film."], "members": [{"member": "cell 1, site 108", "r²SCAN": 80.8, "LAK": 82.4, "HSE06": 84.1}, {"member": "cell 1, site 117", "r²SCAN": 72.9, "LAK": 78.3, "HSE06": 78.0}, {"member": "cell 1, site 154", "r²SCAN": 2.5, "LAK": 2.0, "HSE06": 2.1}, {"member": "cell 2, site 108", "note": "Its form is shallow in r²SCAN, and may ionise in a larger cell.", "r²SCAN": 143.0, "LAK": 153.1, "HSE06": 151.0}, {"member": "cell 2, site 131", "note": "Its form lies over another that a wider search found at its site.", "r²SCAN": 35.6, "LAK": 36.5, "HSE06": 37.8}, {"member": "cell 2, site 131, from a later search", "r²SCAN": 54.2, "LAK": 56.3, "HSE06": 56.6}, {"member": "cell 2, site 134", "r²SCAN": 1.1, "LAK": 1.0, "HSE06": 1.0}, {"member": "cell 2, site 95", "r²SCAN": 71.7, "LAK": 73.4, "HSE06": 74.5}, {"member": "cell 3, site 113", "r²SCAN": 1.6, "LAK": 1.5, "HSE06": 1.4}, {"member": "cell 3, site 124", "r²SCAN": 73.0, "LAK": 75.7, "HSE06": 75.3}, {"member": "cell 3, site 128", "r²SCAN": 66.3, "LAK": 69.4, "HSE06": 68.8}, {"member": "cell 3, site 96", "r²SCAN": 3.2, "LAK": 2.8, "HSE06": 2.8}, {"member": "cell 4, site 104", "note": "Its form relaxes to another structure in HSE06.", "r²SCAN": 2.1, "LAK": 2.0, "HSE06": 1.9}, {"member": "cell 4, site 120", "r²SCAN": 5.1, "LAK": 4.8, "HSE06": 4.7}, {"member": "cell 4, site 152", "r²SCAN": 90.2, "LAK": 94.4, "HSE06": 93.0}, {"member": "cell 4, site 75", "r²SCAN": 48.8, "LAK": 48.5, "HSE06": 50.5}, {"member": "cell 5, site 113", "r²SCAN": 98.0, "LAK": 103.6, "HSE06": 101.6}, {"member": "cell 5, site 116", "note": "Its form is shallow in r²SCAN, and may ionise in a larger cell.", "r²SCAN": 57.2, "LAK": 58.9, "HSE06": 60.6}, {"member": "cell 5, site 126", "note": "Its form is shallow in r²SCAN, and may ionise in a larger cell.", "r²SCAN": 61.1, "LAK": 62.5, "HSE06": 65.8}, {"member": "cell 5, site 138", "note": "Its form lies over another that a wider search found at its site.", "r²SCAN": 60.5, "LAK": 61.2, "HSE06": 62.1}, {"member": "cell 5, site 138, from a later search", "note": "Its form is shallow in r²SCAN, and may ionise in a larger cell.", "r²SCAN": 101.2, "LAK": 104.4, "HSE06": 107.2}, {"member": "cell 6, site 147", "r²SCAN": 52.6, "LAK": 55.1, "HSE06": 56.5}, {"member": "cell 6, site 73", "note": "Its form lies over another that a wider search found at its site.", "r²SCAN": 20.4, "LAK": 19.9, "HSE06": 22.4}, {"member": "cell 6, site 73, from a later search", "r²SCAN": 55.8, "LAK": 56.2, "HSE06": 56.6}, {"member": "cell 6, site 99", "r²SCAN": 35.7, "LAK": 35.3, "HSE06": 35.9}, {"member": "cell 7, site 107", "r²SCAN": 70.8, "LAK": 73.8, "HSE06": 72.9}, {"member": "cell 7, site 122", "r²SCAN": 43.1, "LAK": 44.3, "HSE06": 44.5}, {"member": "cell 7, site 137", "note": "Its form is shallow in r²SCAN, and may ionise in a larger cell.", "r²SCAN": 5.3, "LAK": 4.5, "HSE06": 4.5}, {"member": "cell 7, site 140", "r²SCAN": 75.4, "LAK": 80.2, "HSE06": 79.8}], "agreement": {"margin": 1.0, "all methods": {"on_each_member's_sign": {"agree": 28, "disagree": 0, "too_close_to_tell": 1}, "on_each_pair's_order": {"agree": 388, "disagree": 0, "too_close_to_tell": 18}}, "LAK against r²SCAN": {"on_each_member's_sign": {"agree": 28, "disagree": 0, "too_close_to_tell": 1}, "on_each_pair's_order": {"agree": 391, "disagree": 0, "too_close_to_tell": 15}, "mean_difference": 1.82, "mean_absolute_difference_as_percent_of_the_mean_size": 4.0, "mean_absolute_difference_in_changes_between_members_as_percent_of_their_mean_size": 6.4}, "HSE06 against r²SCAN": {"on_each_member's_sign": {"agree": 28, "disagree": 0, "too_close_to_tell": 1}, "on_each_pair's_order": {"agree": 390, "disagree": 0, "too_close_to_tell": 16}, "mean_difference": 2.23, "mean_absolute_difference_as_percent_of_the_mean_size": 4.7, "mean_absolute_difference_in_changes_between_members_as_percent_of_their_mean_size": 6.0}}}, {"quantity": "⁶⁹Ga's isotropic coupling at the metal with the most spin at charge +1, in MHz", "methods_and_checks": ["Plane-wave PAW DFT in VASP 6.6.1, with the potentials In_d, Ga_d_GW, Zn, O and H, at 450 eV, in a periodic amorphous cell of about 72 metal atoms, made self-consistent at the one k-point (¼, ¼, ¼). Each run begins with a rough one in PBEsol, which in a charged cell gives a BRMIX warning, as it starts from neutral atoms. Every run is a single point at a structure that r²SCAN relaxed in our DFT code, in a cell that a learned potential had quenched. A defect's structure is a minimum from a search about one site. It needn't be the lowest there, nor its charge the stable one. The cell has one defect for about 100 O, and a uniform background cancels any charge. Its O are matched to the perfect film's by the least movement, which also names any vacant site, and a distance from the defect is from the nearest of that site and its H. r²SCAN and LAK are meta-GGAs, and HSE06 is a screened hybrid. A hyperfine coupling, as ESR or ENDOR sees it, is between the cell's one unpaired electron and a nucleus, with the atoms at rest, scalar relativity and no spin–orbit coupling. It has an isotropic (Fermi contact) part and a dipolar one, and its principal values include both. The core's polarisation is included for O, and left out for the metals. The nuclear g-factors are 5.586 for ¹H, −0.758 for ¹⁷O, 1.231 for ¹¹⁵In, 1.344 for ⁶⁹Ga and 0.350 for ⁶⁷Zn, from PySCF's table. An atom's spin is that within its own sphere, so the atoms' spins add up to less than one, and H's small sphere holds only about 37% of a neutral H atom's. The spread is the share of the atoms over which the spin lies, by the participation ratio of their spins' sizes. The pattern's standard deviation is that in field of all the ESR lines together, resolved splittings included, from the couplings of all the cell's In, Ga and H, taken as those isotopes, over all directions, at a g of 2 and in a much greater field. It isn't one line's width, and where one nucleus gives most of it, ESR may see separate lines. In, Ga and Zn count as bonded to O within 2.65, 2.35 and 2.5 Å, and to H within 2.45, 2.2 and 2.25, and H to O within 1.3. Such a form is almost never the stable one, and many sites have none. Of about 2,100, 99% lay over the mean of the two neighbouring charges in HSE06, and a neutral H atom by 1.7 to 3.2 eV. In eight small radicals in r²SCAN, each element's largest principal values were on average within 3% of those of PySCF with all electrons. In another, whose spin lies in a p orbital of O, r²SCAN's isotropic part there was 50% too large, and HSE06's 4%. At a Zn with spin in its d shell, the core's term that is left out can exceed the isotropic coupling. In six defects' cells in r²SCAN, four k-points moved the largest isotropic coupling by at most 3%, though in three the gap closed, so a larger cell, which wasn't tried, might not hold the electron so. LAK's and HSE06's values are at r²SCAN's structure, and would differ at their own. No second code has repeated a film. Against the largest principal values at ten nuclei, of interstitial Zn in ZnSe, H in CaF₂, muonium in MgO and the radicals ZnH, GaO and InO, HSE06's median miss was 5%, with eight within 30%, which passes our bars of 15% and three quarters. r²SCAN's was 5%, and LAK's 6%. But the only Ga and In among them, in GaO and InO, were 46 and 68% too small in HSE06, 30 and 44% in r²SCAN, and 10 and 12% in LAK. We found no measured coupling of a vacancy, or in a film."], "members": [{"member": "cell 1, site 108, Ga 6 (4 O)", "r²SCAN": 2022.0, "LAK": 2061.0, "HSE06": 2104.0}, {"member": "cell 1, site 117, Ga 16 (3 O)", "r²SCAN": 1821.0, "LAK": 1957.0, "HSE06": 1950.0}, {"member": "cell 2, site 108, Ga 17 (3 O)", "note": "Its form is shallow in r²SCAN, and may ionise in a larger cell.", "r²SCAN": 3578.0, "LAK": 3832.0, "HSE06": 3778.0}, {"member": "cell 2, site 131, Ga 2 (3 O)", "note": "Its form lies over another that a wider search found at its site.", "r²SCAN": 816.0, "LAK": 842.0, "HSE06": 860.0}, {"member": "cell 2, site 131, from a later search, Ga 23 (3 O)", "r²SCAN": 1353.0, "LAK": 1407.0, "HSE06": 1414.0}, {"member": "cell 2, site 95, Ga 3 (3 O)", "r²SCAN": 1794.0, "LAK": 1834.0, "HSE06": 1862.0}, {"member": "cell 3, site 124, Ga 17 (3 O)", "r²SCAN": 1825.0, "LAK": 1891.0, "HSE06": 1882.0}, {"member": "cell 3, site 128, Ga 3 (3 O)", "r²SCAN": 1654.0, "LAK": 1732.0, "HSE06": 1716.0}, {"member": "cell 4, site 152, Ga 22 (3 O)", "r²SCAN": 2255.0, "LAK": 2361.0, "HSE06": 2327.0}, {"member": "cell 4, site 75, Ga 6 (3 O)", "r²SCAN": 887.0, "LAK": 875.0, "HSE06": 906.0}, {"member": "cell 5, site 113, Ga 22 (3 O)", "r²SCAN": 2451.0, "LAK": 2591.0, "HSE06": 2540.0}, {"member": "cell 5, site 116, Ga 13 (4 O)", "note": "Its form is shallow in r²SCAN, and may ionise in a larger cell.", "r²SCAN": 1427.0, "LAK": 1471.0, "HSE06": 1514.0}, {"member": "cell 5, site 126, Ga 8 (4 O)", "note": "Its form is shallow in r²SCAN, and may ionise in a larger cell.", "r²SCAN": 1525.0, "LAK": 1560.0, "HSE06": 1643.0}, {"member": "cell 5, site 138, Ga 2 (4 O)", "note": "Its form lies over another that a wider search found at its site.", "r²SCAN": 1514.0, "LAK": 1530.0, "HSE06": 1554.0}, {"member": "cell 5, site 138, from a later search, Ga 2 (4 O)", "note": "Its form is shallow in r²SCAN, and may ionise in a larger cell.", "r²SCAN": 2533.0, "LAK": 2613.0, "HSE06": 2682.0}, {"member": "cell 6, site 147, Ga 21 (3 O)", "r²SCAN": 1314.0, "LAK": 1376.0, "HSE06": 1410.0}, {"member": "cell 6, site 73, from a later search, Ga 17 (3 O)", "r²SCAN": 1394.0, "LAK": 1403.0, "HSE06": 1414.0}, {"member": "cell 6, site 99, Ga 18 (3 O)", "r²SCAN": 792.0, "LAK": 788.0, "HSE06": 799.0}, {"member": "cell 7, site 107, Ga 7 (3 O)", "r²SCAN": 1770.0, "LAK": 1844.0, "HSE06": 1821.0}, {"member": "cell 7, site 122, Ga 18 (3 O)", "r²SCAN": 1074.0, "LAK": 1104.0, "HSE06": 1111.0}, {"member": "cell 7, site 140, Ga 9 (3 O)", "r²SCAN": 1884.0, "LAK": 2006.0, "HSE06": 1995.0}], "agreement": {"margin": 10.0, "all methods": {"on_each_member's_sign": {"agree": 21, "disagree": 0}, "on_each_pair's_order": {"agree": 205, "disagree": 0, "too_close_to_tell": 5}}, "LAK against r²SCAN": {"on_each_member's_sign": {"agree": 21, "disagree": 0}, "on_each_pair's_order": {"agree": 207, "disagree": 0, "too_close_to_tell": 3}, "mean_difference": 66.4, "mean_absolute_difference_as_percent_of_the_mean_size": 4.0, "mean_absolute_difference_in_changes_between_members_as_percent_of_their_mean_size": 9.1}, "HSE06 against r²SCAN": {"on_each_member's_sign": {"agree": 21, "disagree": 0}, "on_each_pair's_order": {"agree": 206, "disagree": 0, "too_close_to_tell": 4}, "mean_difference": 76.1, "mean_absolute_difference_as_percent_of_the_mean_size": 4.5, "mean_absolute_difference_in_changes_between_members_as_percent_of_their_mean_size": 7.4}}}, {"quantity": "⁶⁷Zn's isotropic coupling at the metal with the most spin at charge +1, in MHz", "methods_and_checks": ["Plane-wave PAW DFT in VASP 6.6.1, with the potentials In_d, Ga_d_GW, Zn, O and H, at 450 eV, in a periodic amorphous cell of about 72 metal atoms, made self-consistent at the one k-point (¼, ¼, ¼). Each run begins with a rough one in PBEsol, which in a charged cell gives a BRMIX warning, as it starts from neutral atoms. Every run is a single point at a structure that r²SCAN relaxed in our DFT code, in a cell that a learned potential had quenched. A defect's structure is a minimum from a search about one site. It needn't be the lowest there, nor its charge the stable one. The cell has one defect for about 100 O, and a uniform background cancels any charge. Its O are matched to the perfect film's by the least movement, which also names any vacant site, and a distance from the defect is from the nearest of that site and its H. r²SCAN and LAK are meta-GGAs, and HSE06 is a screened hybrid. A hyperfine coupling, as ESR or ENDOR sees it, is between the cell's one unpaired electron and a nucleus, with the atoms at rest, scalar relativity and no spin–orbit coupling. It has an isotropic (Fermi contact) part and a dipolar one, and its principal values include both. The core's polarisation is included for O, and left out for the metals. The nuclear g-factors are 5.586 for ¹H, −0.758 for ¹⁷O, 1.231 for ¹¹⁵In, 1.344 for ⁶⁹Ga and 0.350 for ⁶⁷Zn, from PySCF's table. An atom's spin is that within its own sphere, so the atoms' spins add up to less than one, and H's small sphere holds only about 37% of a neutral H atom's. The spread is the share of the atoms over which the spin lies, by the participation ratio of their spins' sizes. The pattern's standard deviation is that in field of all the ESR lines together, resolved splittings included, from the couplings of all the cell's In, Ga and H, taken as those isotopes, over all directions, at a g of 2 and in a much greater field. It isn't one line's width, and where one nucleus gives most of it, ESR may see separate lines. In, Ga and Zn count as bonded to O within 2.65, 2.35 and 2.5 Å, and to H within 2.45, 2.2 and 2.25, and H to O within 1.3. Such a form is almost never the stable one, and many sites have none. Of about 2,100, 99% lay over the mean of the two neighbouring charges in HSE06, and a neutral H atom by 1.7 to 3.2 eV. In eight small radicals in r²SCAN, each element's largest principal values were on average within 3% of those of PySCF with all electrons. In another, whose spin lies in a p orbital of O, r²SCAN's isotropic part there was 50% too large, and HSE06's 4%. At a Zn with spin in its d shell, the core's term that is left out can exceed the isotropic coupling. In six defects' cells in r²SCAN, four k-points moved the largest isotropic coupling by at most 3%, though in three the gap closed, so a larger cell, which wasn't tried, might not hold the electron so. LAK's and HSE06's values are at r²SCAN's structure, and would differ at their own. No second code has repeated a film. Against the largest principal values at ten nuclei, of interstitial Zn in ZnSe, H in CaF₂, muonium in MgO and the radicals ZnH, GaO and InO, HSE06's median miss was 5%, with eight within 30%, which passes our bars of 15% and three quarters. r²SCAN's was 5%, and LAK's 6%. But the only Ga and In among them, in GaO and InO, were 46 and 68% too small in HSE06, 30 and 44% in r²SCAN, and 10 and 12% in LAK. We found no measured coupling of a vacancy, or in a film."], "members": [{"member": "cell 1, site 154, Zn 34 (3 O)", "r²SCAN": 544.0, "LAK": 546.0, "HSE06": 559.0}, {"member": "cell 2, site 134, Zn 63 (3 O)", "r²SCAN": 184.0, "LAK": 183.0, "HSE06": 194.0}, {"member": "cell 3, site 113, Zn 36 (3 O)", "r²SCAN": 276.0, "LAK": 280.0, "HSE06": 292.0}, {"member": "cell 3, site 96, Zn 37 (3 O)", "r²SCAN": 237.0, "LAK": 236.0, "HSE06": 254.0}, {"member": "cell 4, site 104, Zn 62 (3 O)", "note": "Its form relaxes to another structure in HSE06.", "r²SCAN": 289.0, "LAK": 290.0, "HSE06": 304.0}, {"member": "cell 4, site 120, Zn 39 (3 O)", "r²SCAN": 315.0, "LAK": 318.0, "HSE06": 322.0}, {"member": "cell 6, site 73, Zn 46 (3 O)", "note": "Its form lies over another that a wider search found at its site.", "r²SCAN": 339.0, "LAK": 330.0, "HSE06": 340.0}, {"member": "cell 7, site 137, Zn 49 (4 O)", "note": "Its form is shallow in r²SCAN, and may ionise in a larger cell.", "r²SCAN": 203.0, "LAK": 200.0, "HSE06": 220.0}], "agreement": {"margin": 10.0, "all methods": {"on_each_member's_sign": {"agree": 8, "disagree": 0}, "on_each_pair's_order": {"agree": 27, "disagree": 0, "too_close_to_tell": 1}}, "LAK against r²SCAN": {"on_each_member's_sign": {"agree": 8, "disagree": 0}, "on_each_pair's_order": {"agree": 27, "disagree": 0, "too_close_to_tell": 1}, "mean_difference": -0.5, "mean_absolute_difference_as_percent_of_the_mean_size": 1.0, "mean_absolute_difference_in_changes_between_members_as_percent_of_their_mean_size": 3.8}, "HSE06 against r²SCAN": {"on_each_member's_sign": {"agree": 8, "disagree": 0}, "on_each_pair's_order": {"agree": 28, "disagree": 0}, "mean_difference": 12.2, "mean_absolute_difference_as_percent_of_the_mean_size": 4.1, "mean_absolute_difference_in_changes_between_members_as_percent_of_their_mean_size": 5.2}}}]}